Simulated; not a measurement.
{"formula": "Mg5PdAu2Sn2", "space_group": "P4/mbm", "property": "Mössbauer parameters", "of": {"nucleus": "197Au"}, "method": {"name": "r²SCAN", "program": "dft", "known_error": "Those of linear gold(I) were 11 to 38% too small, and those of square-planar gold(III) up to 1.9 mm/s off, most of all where the measured one is near zero."}, "notes": ["Spin–orbit coupling is left out, which can move the gradients at and beside Au and Sn. In our tests it moved some heavy elements' by next to nothing, and Bi's in Bi₂Se₃ by over half.", "The line was fitted to shifts from −1.47 to +2.45 mm/s, so one outside that range may be further off."], "values": {"sites": {"Au": {"isomer_shift_mm_per_s": null, "quadrupole_splitting_mm_per_s": 1.22, "Vzz_1e21_V_per_m2": 11.4, "asymmetry": 0.25, "Vzz_axis": "at right angles to c"}}}, "structure": {"cell": {"a": 11.402, "c": 3.122}, "sites": [["Mg", "2c", 0, 0.5, 0.5], ["Mg", "8j", 0.0327, 0.1942, 0.5], ["Pd", "2a", 0, 0, 0], ["Au", "4g", 0.3627, 0.8627, 0], ["Sn", "4g", 0.1857, 0.6857, 0]], "relaxed_in": "r²SCAN", "starting_structure": "a calculated one from the Alexandria database"}, "ground_state": {"method": "r²SCAN", "program": "dft", "energy_above_hull_meV_per_atom": 110, "magnetic_order": "none"}, "notes_on_the_results": {"notes": ["The parameters are for atoms at rest. Velocities are for the γ ray of 77.3 keV. The splitting has the sign of eQVzz, for the ground level's tabulated quadrupole moment Q of +547 mb (Stone, IAEA, INDC(NDS)-0833, 2021).", "At Au the isomer shift comes out as +5.14 mm/s.", "By Löwdin's projections in the DFT code, Au's d orbitals hold 9.80 electrons, and dxy + dx²−y² − (dxz + dyz)/2 − dz² is −0.01, with z along the axis of Vzz. These counts move charge from anions to cations, so they compare only between sites with like neighbours, and to about 0.03 electron. A positive imbalance makes Vzz more positive, but uneven p orbitals, which aren't counted, often outweigh it.", "The isomer shift is against a source in Pt, from the density at the nucleus by a straight line that is fitted to the measured shifts of 12 sites. It misses those by nearly a fifth of their range, so the shift isn't given as a value."]}, "run_times": {"this_property": ["r²SCAN single point with electric field gradients (20 atoms, 500 k-points): 90 s on 4 vCPUs (Intel Xeon).", "r²SCAN single point with electric field gradients on a coarser k-mesh as a check (20 atoms, 198 k-points): 50 s on 4 vCPUs (Intel Xeon).", "r²SCAN single point (20 atoms, 198 k-points): 13 s on 16 vCPUs (AMD EPYC).", "Together these used 13 vCPU-minutes."]}}